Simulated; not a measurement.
{"formula": "SrPb3F8", "space_group": "I4/mmm", "property": "band gap", "method": {"name": "HSE06, without phonons or spin–orbit coupling, but for the values that name the coupling", "program": "dft", "known_error": "In our tests on ten halides of Tl or Pb, HSE06 without spin–orbit coupling missed the measured gap by 0.3 eV on average, either way."}, "notes": ["HSE06's band edges were sought on its k-mesh, at points where the ground state's bands lie at or near their edges, and where its own levels pointed to a narrower gap. So a place that symmetry doesn't fix is usually taken from those bands, and is only rough.", "The change that spin–orbit coupling makes to the gap is from HSE06 made self-consistent with it.", "In our tests on five halides of Tl or Pb, HSE06's gap with the coupling was 0.4 to 1.0 eV narrower than the measured one.", "Coordinates of k are in the reciprocal axes of the conventional cell."], "values": {"band_gap_eV": 5.97, "gap_type": "indirect", "valence_top_at": "Γ", "conduction_bottom_at": "near k = (0.27, 0, 1)", "least_direct_gap_eV": 6.22, "least_direct_gap_at": "near k = (0.27, 0, 1)", "band_gap_with_spin_orbit_eV": 5.56, "least_direct_gap_with_spin_orbit_eV": 5.8}, "structure": {"cell": {"a": 5.889, "c": 11.777}, "sites": [["Sr", "2a", 0, 0, 0], ["Pb", "2b", 0, 0, 0.5], ["Pb", "4d", 0, 0.5, 0.25], ["F", "16m", 0.247, 0.247, 0.1235]], "relaxed_in": "r²SCAN", "starting_structure": "a calculated one from the Alexandria database"}, "ground_state": {"method": "r²SCAN", "program": "dft", "energy_above_hull_meV_per_atom": 0, "band_gap_eV": 5.11, "band_gap_with_spin_orbit_eV": 4.7, "magnetic_order": "none"}, "run_times": {"this_property": ["HSE06 single point with band energies, 2 runs (12 atoms): 13 s (16 k-points, bands at 2 k-points) and 20 s (32 k-points, bands at 4 k-points) on 16 vCPUs (Intel Xeon).", "HSE06+SOC single point with band energies (12 atoms, 16 k-points, bands at 2 k-points): 49 s on 16 vCPUs (Intel Xeon).", "Together these used 22 vCPU-minutes."]}}